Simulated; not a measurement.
{"formula": "BiSc2IrO8", "space_group": "Cmmm", "property": "band gap and magnetic moments under pressure", "method": {"name": "r²SCAN, from cells of slightly less and more volume with the shape and atoms relaxed, at 0 K", "program": "dft", "known_error": "In our tests of r²SCAN on nine mostly stiff crystals without moments, the gap's dE/d ln V was on average 1.0 eV from the measured one and its dE/dP 7 meV per GPa, though a soft crystal's error per GPa can be many times that, and those tests say nothing of a magnet's slopes."}, "notes": ["The slopes leave out spin–orbit coupling, which can change them.", "The remaining notes are on the crystal's structure and ground state.", "The magnetic orders were compared without spin–orbit coupling, which is strong on Ir, and can change which is lowest.", "r²SCAN can choose the wrong magnetic order, or give one to a crystal that really has none."], "caution": "Some of these results are doubtful; see the notes after them.", "structure": {"cell": {"a": 6.674, "b": 6.835, "c": 6.43}, "sites": [["Bi", "2a", 0, 0, 0], ["Sc", "4l", 0, 0.5, 0.2544], ["Ir", "2d", 0, 0, 0.5], ["O", "4g", 0.3119, 0, 0], ["O", "4h", 0.2873, 0, 0.5], ["O", "8n", 0, 0.1889, 0.2697]], "relaxed_in": "r²SCAN", "starting_structure": "a calculated one from the Alexandria database"}, "values": {"gap_slope_with_pressure_meV_per_GPa": 0.6, "gap_slope_with_log_volume_eV": -0.11, "least_direct_gap_slope_with_log_volume_eV": 0.03, "log_moment_slope_with_log_volume": 0.26, "hydrostatic_bulk_modulus_GPa": 176}, "ground_state": {"method": "r²SCAN", "program": "dft", "energy_above_hull_meV_per_atom": 0, "band_gap_eV": 0.85, "band_gap_with_spin_orbit_eV": 0.81, "magnetic_order": "antiferromagnetic"}, "notes_on_the_results": {"notes": ["With 2% less and more volume (steps of 0.02 in ln V), and the shape and atoms relaxed, in the same magnetic order, the pressure changes by +3.71 and −3.33 GPa, which is a bulk modulus of 176 GPa. Each 1% of volume changes a by 0.34%, b by 0.47% and c by 0.19%.", "The r²SCAN gap changes by +2 meV when squeezed and by −2 meV when stretched, so dE/d ln V is −0.11 eV and dE/dP is 0.6 meV per GPa.", "The least direct gap changes by 0 meV when squeezed and by +1 meV when stretched, so its dE/d ln V is 0.03 eV and its dE/dP is −0.2 meV per GPa.", "The integral of the spin density's size, which is 0.17 μB per atom, changes by −0.50% when squeezed and by +0.55% when stretched, so d ln m/d ln V is 0.26.", "A slope of under 1 eV in the volume is within the method's error, so even its sign is unsure.", "The remaining notes are on the crystal's structure and ground state.", "Without a U, the gap in r²SCAN of a compound with moments on an open d shell can be several times too narrow."]}, "run_times": {"this_property": ["r²SCAN relaxation in a fixed cell, 6 runs (24 atoms, 128 k-points, spin-polarised): from 18 s (1 step) to 32 s (5 steps) on 16 vCPUs (AMD EPYC), summing to 2.5 min.", "r²SCAN single point with band energies, 3 runs (24 atoms, 128 k-points, bands at 39 k-points, spin-polarised): 17 to 19 s each on 16 vCPUs (AMD EPYC), summing to 55 s.", "Together these used 55 vCPU-minutes."]}}